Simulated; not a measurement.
{"formula": "MgO", "space_group": "Fm-3m", "property": "an insulator's gap by self-consistent GW, the same whatever the starting functional", "method": {"name": "QSGW, starting from the crystal as relaxed in r²SCAN", "program": "VASP 6.6.1; our DFT code", "as_run": ["QSGW, by VASP on top of our DFT code's G₀W₀, on the structure that r²SCAN relaxed in our DFT code, without spin–orbit coupling or phonons. Starting from HSE06, the levels and orbitals are iterated in both G and the screening."], "by_quantity": ["band gap, least direct gap: QSGW"], "in_general": "Quasiparticle self-consistent GW iterates the levels and orbitals until they reproduce themselves, so it doesn't depend on the starting functional. Its screening lacks the attraction between electrons and holes and is too weak, so its gaps were 0.55 eV wider than measured ones on average over 154 crystals (Großmann and colleagues, 2025). Spin–orbit coupling and phonons, which both narrow gaps, are left out. Our DFT code calculates the first step and VASP the further cycles. Our own scripts extrapolate the first step in plane waves and k-points, add the cycles' change, corrected for their coarse mesh, and interpolate onto denser bands."}, "notes": ["QSGW, by VASP on top of our DFT code's G₀W₀, on the structure that r²SCAN relaxed in our DFT code, without spin–orbit coupling or phonons. Starting from HSE06, the levels and orbitals are iterated in both G and the screening."], "structure": {"cell": {"a": 4.204}, "sites": [["Mg", "4a", 0, 0, 0], ["O", "4b", 0.5, 0.5, 0.5]], "relaxed_in": "r²SCAN", "starting_structure": "a measured one from the Crystallography Open Database"}, "values": {"band_gap_by_QSGW_in_eV": 9.64, "least_direct_gap_by_QSGW_in_eV": 9.64}, "notes_on_the_results": {"notes": ["Band gap by QSGW: 9.64 eV, direct, at Γ.", "Between the two edge states HSE06 gives a gap of 6.54 eV, one step of GW from it gives 8.48 and QSGW gives 9.64."], "on_the_method": {"caveats": ["The numerical error is about ±0.12 eV, its largest part from the cycles' basis."], "uncertainty_of_the_calculation": {"band gap": "0.12 eV"}}}, "run_times": {"this_calculation": ["Our DFT code, G₀W₀@HSE06 quasiparticle energies with their ground state, 2 runs (2 atoms, 50 bands, 100 eV screening cutoff): 8 s (5×5×5 k-mesh) and 23 s (7×7×7 k-mesh) on 4 vCPUs (Intel Xeon).", "Our DFT code, G₀W₀@r²SCAN quasiparticle energies with their ground state, 4 runs (2 atoms, 3×3×3 k-mesh): from 3 s (185 bands, 260 eV screening cutoff) to 25 s (628 bands, 600 eV screening cutoff) on 4 vCPUs (Intel Xeon), summing to 40 s.", "Our DFT code, r²SCAN single point with band energies (2 atoms, 8×8×8 k-mesh, bands at 31 k-points): 1 s on 4 vCPUs (Intel Xeon)."]}}